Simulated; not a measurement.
{"formula": "TlAsSe2", "space_group": "P2_1/c", "property": "relaxed structure and ground state", "method": {"name": "BLYP", "program": "dft", "in_general": "The crystal is relaxed with density functional theory in a plane-wave PAW code, using BLYP, a GGA functional, with spin. DFT starts from a learned potential's guess (PET-MAD or PET-OMat) where that lies near the starting structure, and from the starting structure too where the guess goes far. A few collinear magnetic orders are tried wherever a moment survives, and the relaxation keeps the starting symmetry unless such an order lowers it. All this is at 0 K, for perfectly ordered crystals, without zero-point energy, spin–orbit coupling, a Hubbard U or long-range dispersion forces.", "caveats": ["Spin–orbit coupling, which is left out, may narrow this gap. In our tests on 202 insulators with thallium, pooled over methods from PBE and r²SCAN to hybrids and G₀W₀, it took 0.15 eV off the gap in the median, and up to 1.0."]}, "values": {"volume_Å3_per_atom": 40.13, "density_g_per_cm3": 4.52, "formation_energy_eV_per_atom": -0.275, "band_gap_eV": 1.27, "least_direct_gap_eV": 1.29, "magnetic_order": "none"}, "structure": {"cell": {"a": 6.773, "b": 29.484, "c": 13.952, "beta": 112.8}, "sites": [["Tl", "4e", 0.271, 0.1898, 0.2178], ["Tl", "4e", 0.0593, 0.5635, 0.5917], ["Tl", "4e", 0.1715, 0.0754, 0.6293], ["Tl", "4e", 0.474, 0.1698, 0.9339], ["As", "4e", 0.0179, 0.7322, 0.0483], ["As", "4e", 0.1518, 0.7019, 0.8128], ["As", "4e", 0.4317, 0.5299, 0.3438], ["As", "4e", 0.4249, 0.0368, 0.3875], ["Se", "4e", -0.2141, 0.7009, 0.7983], ["Se", "4e", -0.0317, 0.6873, 0.5295], ["Se", "4e", 0.2082, 0.0382, 0.1571], ["Se", "4e", 0.2447, 0.5401, 0.1467], ["Se", "4e", 0.386, 0.0508, 0.8673], ["Se", "4e", 0.3625, 0.5446, 0.9065], ["Se", "4e", 0.657, 0.2186, 0.4964], ["Se", "4e", 0.2011, 0.721, 0.2455]], "relaxed_in": "BLYP", "starting_structure": "a measured one from the Crystallography Open Database", "before_relaxation": {"space_group": "P2_1/c", "cell": {"a": 6.243, "b": 23.633, "c": 12.356, "beta": 106.66}, "sites": [["Tl", "4e", 0.0498, 0.1782, 0.2779], ["Tl", "4e", 0.1452, 0.5642, 0.6038], ["Tl", "4e", 0.152, 0.0743, 0.6166], ["Tl", "4e", 0.3366, 0.1716, 0.9951], ["As", "4e", 0.2152, 0.7027, 0.0051], ["As", "4e", 0.3765, 0.6894, 0.7474], ["As", "4e", 0.4101, 0.554, 0.3598], ["As", "4e", 0.4202, 0.0562, 0.3914], ["Se", "4e", 0.0105, 0.6903, 0.7627], ["Se", "4e", 0.1473, 0.6957, 0.4812], ["Se", "4e", 0.2256, 0.065, 0.1639], ["Se", "4e", 0.2292, 0.5674, 0.1479], ["Se", "4e", 0.3398, 0.0442, 0.8714], ["Se", "4e", 0.345, 0.5416, 0.885], ["Se", "4e", 0.4364, 0.1938, 0.5487], ["Se", "4e", 0.4432, 0.7148, 0.2196]]}}, "measured": ["The calculation began from the structure of COD 8100311 (Wacker and Kutoglu, Zeitschrift für Kristallographie - New Crystal Structures, 2003, doi:10.1524/ncrs.2003.218.1.7)."], "notes_on_the_results": {"notes": ["Relaxed TlAsSe₂: space group P2_1/c, 64 atoms in the primitive cell, 40.13 Å³ per atom, 4.52 g/cm³", "Neighbours: Tl1 has 4 Se at 3.19 to 3.55 Å [TlSe₄, all to one side, with angles of 70 to 146°; 1 more Se at 3.85 Å]. Tl2 and Tl4 have 5 Se at 3.17 to 3.75 Å [more Se from 4.10 Å]. Tl3 has 4 Se at 3.15 to 3.57 Å [TlSe₄, all to one side, with angles of 69 to 147°; 2 more Se at 3.82 to 3.93 Å]. As1, As2 and As3 have 3 Se at 2.40 to 2.56 Å [AsSe₃ trigonal pyramid]. As4 has 3 Se (1 at 2.46, 1 at 2.47 and 1 at 2.68 Å) [AsSe₃ trigonal pyramid]. Se1 and Se3 have 1 As at 2.41 to 2.46 Å and 2 Tl at 3.17 to 3.32 Å. Se2 and Se5 have 1 As at 2.40 to 2.44 Å and 4 Tl at 3.15 to 3.75 Å. Se4 and Se7 have 2 As at 2.46 to 2.56 Å (95 to 99° apart) and 1 Tl at 3.44 to 3.51 Å. Se6 and Se8 have 2 As at 2.47 to 2.68 Å (89 to 102° apart) and 2 Tl at 3.50 to 3.57 Å.", "The strongest bonds, judged by their lengths, form a three-dimensional network, which would be layers without the Tl–Se bonds of 3.62 Å or more.", "DFT ends in this structure both from the starting structure and from a learned potential's guess.", "Formation energy: −0.275 eV per atom, from hcp Tl (space group P6_3/mmc), grey As (space group R-3m) and trigonal Se (space group P3_121).", "Magnetism: no moments survive from a start with parallel spins.", "Band gap (BLYP): 1.27 eV, indirect, from the zone-boundary point k = (0.5, 0, 0) to a point near k = (0.44, 0, −0.24). At their nearest, the two edges' k-points lie 0.15 Å⁻¹ apart. The least direct gap is 1.29 eV, at the zone-boundary point k = (0.5, 0, 0). Spin–orbit coupling, which is left out, may narrow this gap. In our tests on 202 insulators with thallium, pooled over methods from PBE and r²SCAN to hybrids and G₀W₀, it took 0.15 eV off the gap in the median, and up to 1.0. Here k is in the reciprocal axes of the conventional cell."]}, "run_times": {"this_calculation": ["The learned potential PET-MAD, first guess at the structure, which DFT may not use (64 atoms): 17 s on 4 vCPUs (Intel Xeon).", "BLYP single point, 2 runs (64 atoms, 8 k-points, spin-polarised): 44 to 47 s each on 16 vCPUs (AMD EPYC).", "BLYP relaxation, 5 runs (64 atoms): from 29 s (6 k-points, 2 steps) to 6.5 min (8 k-points, 20 steps) on 16 vCPUs, summing to 11 min.", "BLYP single point with band energies, 3 runs (64 atoms, 6 k-points): from 65 s (bands at 23 k-points) to 1.9 min (bands at 40 k-points) on 16 vCPUs, summing to 4.7 min.", "Together these used 4.7 vCPU-hours."]}}